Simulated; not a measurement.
{"formula": "Y2CoRhO6", "space_group": "P2_1/c", "property": "electric field gradients and quadrupole couplings", "method": {"name": "r²SCAN+U (U = 2.3 eV on Co)", "program": "dft", "known_error": "In our tests on 74 crystals, none a known magnet or with a U, 83 quadrupole couplings lay typically 10% from the measured ones, but small ones can be far off, and in four salts with nearly degenerate d orbitals Fe's Mössbauer splittings were mostly 1.6 to 3 times too large."}, "notes": ["The gradients are for atoms at rest. Vzz is the tensor's principal value of largest size. A coupling is the size of eQVzz/h, for the isotope's tabulated quadrupole moment Q (Stone, IAEA, INDC(NDS)-0833, 2021). A site's number counts its element's sites in the structure's order.", "The remaining notes are on the crystal's structure and ground state.", "In a compound of low-spin Fe, Co or Ni without moments, the gap in r²SCAN+U can be too wide as well as too narrow."], "values": {"sites": {"Y": {"Vzz_1e21_V_per_m2": -7.39, "asymmetry": 0.34}, "Co": {"Vzz_1e21_V_per_m2": -2.04, "asymmetry": 0.72, "Vzz_axis": "at 13° to its shortest bond (to O)", "isotope": "59Co", "quadrupole_coupling_size_MHz": 20.7, "highest_NQR_line_MHz": 4.2}, "Rh": {"Vzz_1e21_V_per_m2": -2.91, "asymmetry": 0.76}, "O1": {"Vzz_1e21_V_per_m2": 10.6, "asymmetry": 0.2, "isotope": "17O", "quadrupole_coupling_size_MHz": 6.56, "highest_NQR_line_MHz": 1.95}, "O2": {"Vzz_1e21_V_per_m2": 10.7, "asymmetry": 0.18, "isotope": "17O", "quadrupole_coupling_size_MHz": 6.62, "highest_NQR_line_MHz": 1.97}, "O3": {"Vzz_1e21_V_per_m2": 10.1, "asymmetry": 0.5, "isotope": "17O", "quadrupole_coupling_size_MHz": 6.24, "highest_NQR_line_MHz": 1.79}}}, "structure": {"cell": {"a": 5.185, "b": 5.59, "c": 9.139, "beta": 125.08}, "sites": [["Y", "4e", 0.2259, 0.0775, 0.7497], ["Co", "2a", 0, 0, 0], ["Rh", "2d", 0.5, 0, 0.5], ["O", "4e", 0.12, 0.2036, 0.4421], ["O", "4e", 0.2524, 0.6863, 0.4459], ["O", "4e", 0.3574, 0.0393, 0.2422]], "relaxed_in": "r²SCAN+U (U = 2.3 eV on Co)", "starting_structure": "a calculated one from the Alexandria database"}, "ground_state": {"method": "r²SCAN+U", "program": "dft", "energy_above_hull_meV_per_atom": 24, "magnetic_order": "none"}, "notes_on_the_results": {"notes": ["By Löwdin's projections, Co's d orbitals hold 7.28 electrons, and dxy + dx²−y² − (dxz + dyz)/2 − dz² is −0.02, with z along the axis of Vzz. These counts move charge from anions to cations, so they compare only between sites with like neighbours, and to about 0.03 electron. A positive imbalance makes Vzz more positive, but uneven p orbitals, which aren't counted, often outweigh it."]}, "run_times": {"this_property": ["r²SCAN+U single point with electric field gradients (20 atoms, 200 k-points): 15 s on 16 vCPUs (AMD EPYC).", "r²SCAN+U single point (20 atoms, 200 k-points): 19 s on 16 vCPUs (AMD EPYC).", "Together these used 9.1 vCPU-minutes."]}}